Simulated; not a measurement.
{"formula": "Yb2Te2S2O13", "space_group": "P-1", "property": "relaxed structure and formation energy", "method": {"name": "r²SCAN", "program": "dft", "known_error": "On oxides and halides in our tests, it missed measured formation enthalpies by 0.07 eV per atom and volumes by 1% on average. Its competing phases and elements may have used any of our builds. Put on one zero, their energies agreed within 0.13 meV per atom in nine of ten, but about one magnetic run in fifty ended in another state."}, "notes": ["The values with spin–orbit coupling rest on a further run, with no atom moved and the spins started along c. All the others leave it out.", "The hull is built from a list of measured and predicted phases of these elements, in the same method. Most of those were relaxed by a learned potential and then loosely by DFT, which in a few left the potential's cell as it was.", "A label such as Yb1 counts that element's sites, in the structure's order.", "The formation energy is relative to fcc Yb, trigonal Te, orthorhombic S₈ and O₂ molecules.", "Our list of phases has no other structure of this formula, so none was compared.", "r²SCAN binds trivalent Yb too weakly, by about 0.6 eV for each Yb atom beyond its usual error, and divalent YbCl₂ by 0.4, in our tests against measurement. It also puts Yb's filled 4f levels too high, which narrows the gap of a compound of divalent Yb or closes it.", "Beside the open 4f shell of trivalent Ce, Eu or Yb, the gap in r²SCAN usually opens at the 4f levels, and was 4 to 8 times too narrow in our tests on five oxides.", "With spin–orbit coupling a gap in r²SCAN is usually too narrow, so it needn't be nearer the real one than the gap without.", "r²SCAN can choose the wrong magnetic order, or give one to a crystal that really has none."], "caution": "Some of these results are doubtful; see the notes after them.", "structure": {"cell": {"a": 5.346, "b": 8.232, "c": 13.24, "alpha": 88.9, "beta": 87.7, "gamma": 72.56}, "sites": [["Yb", "2i", 0.0935, 0.2328, 0.3801], ["Yb", "2i", 0.2369, 0.2226, 0.8741], ["Te", "2i", 0.4455, 0.5758, 0.3653], ["Te", "2i", 0.4573, 0.4464, 0.117], ["S", "2i", 0.1097, 0.0854, 0.1267], ["S", "2i", 0.2695, 0.0739, 0.6217], ["O", "2i", 0.0438, 0.1908, 0.219], ["O", "2i", 0.112, 0.9776, 0.8952], ["O", "2i", 0.1263, 0.5892, 0.1331], ["O", "2i", 0.1435, 0.1599, 0.7153], ["O", "2i", 0.1576, 0.9389, 0.5945], ["O", "2i", 0.1563, 0.1971, 0.0441], ["O", "2i", 0.2208, 0.2045, 0.54], ["O", "2i", 0.256, 0.5623, 0.5745], ["O", "2i", 0.3079, 0.4034, 0.3323], ["O", "2i", 0.3489, 0.9422, 0.1411], ["O", "2i", 0.3906, 0.4058, 0.9616], ["O", "2i", 0.4111, 0.4173, 0.7713], ["O", "2i", 0.4457, 0.9965, 0.3653]], "relaxed_in": "r²SCAN", "before_relaxation": {"source": "a measured one from the Crystallography Open Database", "space_group": "P-1", "cell": {"a": 5.324, "b": 8.215, "c": 13.255, "alpha": 88.42, "beta": 87.27, "gamma": 72.24}, "sites": [["Yb", "2i", 0.0944, 0.2298, 0.3784], ["Yb", "2i", 0.2377, 0.2241, 0.8731], ["Te", "2i", 0.4435, 0.5735, 0.3644], ["Te", "2i", 0.4597, 0.4452, 0.1167], ["S", "2i", 0.108, 0.0866, 0.1262], ["S", "2i", 0.265, 0.0803, 0.6215], ["O", "2i", 0.0491, 0.1935, 0.2168], ["O", "2i", 0.114, 0.9768, 0.8913], ["O", "2i", 0.1279, 0.5848, 0.133], ["O", "2i", 0.1423, 0.1711, 0.7129], ["O", "2i", 0.1471, 0.9478, 0.5988], ["O", "2i", 0.1483, 0.1957, 0.0417], ["O", "2i", 0.2174, 0.2065, 0.5378], ["O", "2i", 0.2574, 0.5654, 0.5755], ["O", "2i", 0.3076, 0.4021, 0.3322], ["O", "2i", 0.3486, 0.9434, 0.1398], ["O", "2i", 0.3949, 0.4041, 0.962], ["O", "2i", 0.4128, 0.4189, 0.7719], ["O", "2i", 0.4524, 0.9927, 0.3655]]}}, "values": {"formation_energy_eV_per_atom": -1.97, "energy_above_hull_meV_per_atom": 0, "cohesive_energy_eV_per_atom": 4.68, "band_gap_eV": 0.9, "gap_is_direct": true, "least_direct_gap_eV": 0.9, "density_g_per_cm3": 5.22, "volume_Å3_per_atom": 14.62, "magnetic_order": "antiferromagnetic", "kind_of_order_is_decided_in_this_method": false, "net_moment_μB_per_formula_unit": 0.0, "formation_energy_with_spin_orbit_eV_per_atom": -1.976, "band_gap_with_spin_orbit_eV": 0.7, "dimensions_of_bonding": 3, "is_polar": false, "nearest_neighbours_Å": {"S–O": 1.47, "Te–O": 1.81, "Yb–O": 2.09}, "neighbours": {"Yb1": "6 O at 2.14 to 2.27 Å [YbO₆ octahedron, angles 80 to 105°]", "Yb2": "7 O at 2.09 to 2.45 Å [distorted YbO₇ pentagonal bipyramid]", "Te1": "3 O (1 at 1.85, 1 at 1.86 and 1 at 1.94 Å) [TeO₃ trigonal pyramid]", "Te2": "4 O at 1.81 to 2.15 Å", "S1 and S2": "4 O at 1.47 to 1.48 Å", "O1, O2, O4, O5, O6, O7, O10 and O13": "1 S at 1.47 to 1.48 Å and 1 Yb at 2.21 to 2.32 Å", "O3, O8 and O9": "1 Te at 1.81 to 1.86 Å and 1 Yb at 2.09 to 2.18 Å", "O11 and O12": "2 Te at 1.92 to 2.15 Å and 1 Yb at 2.28 to 2.45 Å"}, "lowest_mixture_of_other_formulas": [{"formula": "Yb2Te4SO14", "space_group": "P-1", "share_of_atoms": 0.553, "formation_energy_eV_per_atom": -1.794}, {"formula": "Yb2(SO4)3", "space_group": "R-3c", "share_of_atoms": 0.447, "formation_energy_eV_per_atom": -2.171, "structure_is_by_analogy": true}], "energy_above_that_mixture_meV_per_atom": -7}, "measured": ["Measured at 298 K: a = 5.324 Å, b = 8.215 Å, c = 13.255 Å, α = 88.42°, β = 87.27° and γ = 72.24° (Lin et al., Inorganic Chemistry, 2014; COD 4340762). The relaxed volume is 0.7% larger. In the measured cell, the relaxed fractional coordinates put every atom within 0.10 Å of its measured place.", "Measured: volume 14.51 Å³/atom (298 K, diffraction)."], "notes_on_the_results": {"notes": ["DFT reaches this structure both by itself and after a learned potential has taken the relaxation's first steps. No distortion of lower symmetry was looked for, except any that an order of spins or orbitals brings, so the crystal may be unstable against one.", "Its formula gives only the ratio of its atoms. Judged by their distances, some form Te4O10 groups.", "The lowest orders that were compared lie within 1 meV per magnetic atom of each other, so in this method the crystal would order only below about 10 K, if at all, unless other pairs of spins couple more strongly.", "Through its 6 O, Yb1 shares corners with 2 Te and 4 S. Through its 7 O, Yb2 shares an edge with 1 Te, and corners with 3 Te and 4 S. Through its 3 O, Te1 shares corners with 3 Yb and 1 Te (Te–O–Te 116°). Through its 4 O, Te2 shares edges with 1 Yb and 1 Te, and corners with 2 Yb and 1 Te (Te–O–Te 116°). Through its 4 O, each S shares corners with 4 Yb.", "The relaxed crystal is itself among the listed phases, and the Materials Project or the COD lists a sample in its space group.", "The magnetic order is undecided, since the lowest states are too close to rank with confidence.", "The band gap is direct, at a point near k = (0.46, 0.27, −0.08). The valence bands are as high at a point near k = (0.24, −0.14, 0.08), to within 0.01 eV. The conduction bands are as low at the zone-boundary point k = (0.5, 0, 0.5), to within 0.01 eV. Here k is in the reciprocal axes of the conventional cell.", "Its band edges weren't searched for again with spin–orbit coupling, so its gap with that may be too wide."]}, "run_times": {"relaxation_and_ground_state": ["The learned potential PET-MAD, first guess at the structure, which DFT may not use (38 atoms): 24 s on 4 vCPUs (AMD EPYC).", "r²SCAN single point, 50 runs: from 15 s (38 atoms, 24 k-points, light settings) to 3.0 min (38 atoms, 84 k-points, spin-polarised) on 16 vCPUs (AMD EPYC), summing to 37 min.", "r²SCAN relaxation, 6 runs (38 atoms, spin-polarised): from 55 s (24 k-points, 6 steps) to 11 min (84 k-points, 8 steps) on 16 vCPUs, summing to 27 min.", "r²SCAN single point with band energies, 3 runs (38 atoms, spin-polarised): from 60 s (24 k-points, bands at 15 k-points) to 5.2 min (84 k-points, bands at 136 k-points) on 16 vCPUs (AMD EPYC), summing to 10 min.", "r²SCAN+SOC single point with band energies (38 atoms, 24 k-points, bands at 15 k-points): 3.4 min on 16 vCPUs (AMD EPYC).", "Together these used 21 vCPU-hours."]}}